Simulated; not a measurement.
{"formula": "SrHf4N6", "space_group": "Cmcm", "property": "relaxed structure and formation energy", "method": {"name": "r²SCAN", "program": "dft", "known_error": "On compounds other than oxides and halides in our tests, it missed measured formation enthalpies by 0.06 eV per atom and volumes by 1.6% on average. Its competing phases and elements may have used any of our builds. Put on one zero, their energies agreed within 0.13 meV per atom in nine of ten, but about one magnetic run in fifty ended in another state."}, "notes": ["A learned potential took the relaxation's first steps, and DFT finished it. No distortion of lower symmetry was looked for, except any that an order of spins or orbitals brings, so the crystal may be unstable against one.", "The values with spin–orbit coupling rest on a further run, with no atom moved. All the others leave it out.", "The hull is built from a list of measured and predicted phases of these elements, in the same method. Most of those were relaxed by a learned potential and then loosely by DFT, which in a few left the potential's cell as it was.", "In our tests the cohesive energies of 22 transition metals missed by 0.4 eV per atom on average, and a compound carries its elements' errors in proportion.", "A label such as Hf1 counts that element's sites, in the structure's order.", "The formation energy is relative to fcc Sr (ferromagnetic in r²SCAN, unlike the real metal; the moments lower that metal by about 8 meV per Sr atom), hcp Hf and N₂ molecules.", "Our list of phases has no other structure of this formula, so none was compared."], "structure": {"cell": {"a": 3.204, "b": 10.674, "c": 16.805}, "sites": [["Sr", "4c", 0, 0.1514, 0.25], ["Hf", "8f", 0, 0.1025, 0.6387], ["Hf", "8f", 0, 0.3687, 0.547], ["N", "4a", 0, 0, 0], ["N", "4c", 0, 0.8301, 0.25], ["N", "8f", 0, 0.2646, 0.0789], ["N", "8f", 0, 0.4742, 0.6491]], "relaxed_in": "r²SCAN", "before_relaxation": {"source": "a calculated one from the Alexandria database", "space_group": "Cmcm", "cell": {"a": 3.215, "b": 10.707, "c": 16.87}, "sites": [["Sr", "4c", 0, 0.1517, 0.25], ["Hf", "8f", 0, 0.1025, 0.6383], ["Hf", "8f", 0, 0.3686, 0.5467], ["N", "4a", 0, 0, 0], ["N", "4c", 0, 0.8301, 0.25], ["N", "8f", 0, 0.2645, 0.0788], ["N", "8f", 0, 0.4745, 0.649]]}}, "values": {"formation_energy_eV_per_atom": -1.823, "energy_above_hull_meV_per_atom": 0, "cohesive_energy_eV_per_atom": 6.91, "band_gap_eV": 0.88, "gap_is_direct": true, "least_direct_gap_eV": 0.88, "density_g_per_cm3": 10.24, "volume_Å3_per_atom": 13.06, "magnetic_order": "none", "formation_energy_with_spin_orbit_eV_per_atom": -1.82, "band_gap_with_spin_orbit_eV": 0.88, "least_direct_gap_with_spin_orbit_eV": 0.88, "dimensions_of_bonding": 3, "is_polar": false, "nearest_neighbours_Å": {"Hf–N": 2.0, "Sr–N": 2.49}, "neighbours": {"Sr": "8 N (2 at 2.49, 4 at 2.69 and 2 at 3.12 Å) [1 more N at 3.43 Å]", "Hf1": "6 N at 2.00 to 2.57 Å, 8 Hf at 3.20 to 3.74 Å and 3 Sr (1 at 3.29 and 2 at 3.60 Å) [HfN₆ octahedron, uneven bonds, angles 78 to 100°]", "Hf2": "6 N at 2.05 to 2.39 Å and 10 Hf at 3.20 to 3.52 Å [HfN₆ octahedron, uneven bonds, angles 85 to 99°]", "N1": "6 Hf (4 at 2.27 and 2 at 2.57 Å)", "N2": "2 Hf at 2.00 Å (138° apart) and 2 Sr at 2.49 Å", "N3": "5 Hf (2 at 2.21, 2 at 2.36 and 1 at 2.39 Å) and 1 Sr at 3.12 Å", "N4": "3 Hf (1 at 2.05 and 2 at 2.11 Å) and 2 Sr at 2.69 Å"}, "shortest_distances_of_other_pairs_Å": {"Sr–Sr": 3.2}, "lowest_mixture_of_other_formulas": [{"formula": "SrHf5N7", "space_group": "Cmcm", "share_of_atoms": 0.886, "formation_energy_eV_per_atom": -1.844, "structure_is_from": "Alexandria"}, {"formula": "SrHfN2", "space_group": "P4/nmm", "share_of_atoms": 0.091, "formation_energy_eV_per_atom": -1.616, "structure_is_from": "the Materials Project"}, {"formula": "N2", "space_group": "Pa-3", "share_of_atoms": 0.023, "formation_energy_eV_per_atom": -0.016, "structure_is_from": "the Materials Project"}], "energy_above_that_mixture_meV_per_atom": -41}, "notes_on_the_results": {"notes": ["Through its 8 N, Sr shares faces with 2 Sr, edges with 10 Hf, and corners with 6 Hf. Through its 6 N, Hf1 shares edges with 3 Sr and 7 Hf, and corners with 2 Sr and 4 Hf (Hf–N–Hf 138 to 180°). Through its 6 N, Hf2 shares edges with 2 Sr and 10 Hf, and corners with 1 Sr and 4 Hf (Hf–N–Hf 169 to 180°).", "The relaxed crystal is itself among the listed phases, one from Alexandria.", "No moments survive from a start with parallel spins.", "The band gap is direct, at the zone-boundary point k = (0, 1, 0). Here k is in the reciprocal axes of the conventional cell.", "At its size, the gap in r²SCAN is typically 20 to 40% too narrow, by our tests, and can be under half the real one."]}, "run_times": {"relaxation_and_ground_state": ["The learned potential PET-MAD, first guess at the structure, which DFT may not use (22 atoms): 13 s on 4 vCPUs (Intel Xeon).", "r²SCAN single point, 2 runs (22 atoms): 22 s (48 k-points) and 33 s (40 k-points, spin-polarised) on 4 vCPUs (AMD EPYC).", "r²SCAN single point (22 atoms, 160 k-points): 24 s on 16 vCPUs (AMD EPYC).", "r²SCAN relaxation (22 atoms, 96 k-points, 6 steps): 24 s on 16 vCPUs (AMD EPYC).", "r²SCAN single point with band energies (22 atoms, 80 k-points, bands at 112 k-points): 31 s on 16 vCPUs (AMD EPYC).", "r²SCAN single point with band energies (22 atoms, 80 k-points, bands at 4 k-points): 35 s on 4 vCPUs (AMD EPYC).", "r²SCAN+SOC single point with band energies (22 atoms, 48 k-points, bands at 10 k-points): 35 s on 16 vCPUs (AMD EPYC).", "Together these used 37 vCPU-minutes."]}}